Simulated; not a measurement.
{"formula": "K4MgZnSn2", "space_group": "C2/m", "property": "relaxed structure and formation energy", "method": {"name": "r²SCAN", "program": "dft", "known_error": "On alloys and other crystals with few anions or none in our tests, it missed measured formation enthalpies by 0.05 eV per atom and volumes by 1.5% on average. Its competing phases and elements may have used any of our builds. Put on one zero, their energies agreed within 0.13 meV per atom in nine of ten, but about one magnetic run in fifty ended in another state."}, "notes": ["A learned potential took the relaxation's first steps, and DFT finished it. No distortion of lower symmetry was looked for, except any that an order of spins or orbitals brings, so the crystal may be unstable against one.", "The values with spin–orbit coupling rest on a further run, with no atom moved. All the others leave it out.", "The hull is built from a list of measured and predicted phases of these elements, in the same method. Most of those were relaxed by a learned potential and then loosely by DFT, which in a few left the potential's cell as it was.", "The formation energy is relative to bcc K, hcp Mg, hcp Zn and grey Sn.", "Our list of phases has no other structure of this formula, so none was compared."], "caution": "Some of these results are doubtful; see the notes after them.", "values": {"formation_energy_eV_per_atom": -0.251, "energy_above_hull_meV_per_atom": 0, "cohesive_energy_eV_per_atom": 1.89, "band_gap_eV": 0.39, "gap_is_direct": false, "least_direct_gap_eV": 0.72, "density_g_per_cm3": 2.71, "volume_Å3_per_atom": 37.05, "magnetic_order": "none", "formation_energy_with_spin_orbit_eV_per_atom": -0.252, "band_gap_with_spin_orbit_eV": 0.39, "least_direct_gap_with_spin_orbit_eV": 0.72, "dimensions_of_bonding": 3, "is_polar": false, "nearest_neighbours_Å": {"Zn–Sn": 2.6, "Mg–Sn": 2.77, "K–Sn": 3.73}, "neighbours": {"K": "4 Sn (2 at 3.73, 1 at 3.81 and 1 at 3.84 Å), 7 K (5 at 3.75 to 4.09 and 2 at 4.63 Å), 2 Mg at 3.93 and 4.13 Å and 2 Zn at 3.99 and 4.09 Å", "Mg": "2 Sn at 2.77 Å (180° apart), 2 Zn at 3.15 Å and 8 K (4 at 3.93 and 4 at 4.13 Å)", "Zn": "2 Sn at 2.60 Å (180° apart), 2 Mg at 3.15 Å and 8 K (4 at 3.99 and 4 at 4.09 Å)", "Sn": "1 Zn at 2.60 Å, 1 Mg at 2.77 Å and 8 K (4 at 3.73, 2 at 3.81 and 2 at 3.84 Å)"}, "lowest_mixture_of_other_formulas": [{"formula": "K2MgSn", "space_group": "Cmcm", "share_of_atoms": 0.5, "formation_energy_eV_per_atom": -0.247, "structure_is_from": "OQMD"}, {"formula": "K2ZnSn", "space_group": "Cmcm", "share_of_atoms": 0.5, "formation_energy_eV_per_atom": -0.251, "structure_is_by_analogy": true}], "energy_above_that_mixture_meV_per_atom": -2}, "structure": {"cell": {"a": 8.6, "b": 10.95, "c": 6.298, "beta": 91.7}, "sites": [["K", "8j", 0.1384, 0.329, 0.7468], ["Mg", "2a", 0, 0, 0], ["Zn", "2c", 0, 0, 0.5], ["Sn", "4i", 0.2527, 0, 0.7385]], "relaxed_in": "r²SCAN", "before_relaxation": {"source": "a calculated one from the Open Quantum Materials Database", "space_group": "C2/m", "cell": {"a": 8.632, "b": 10.967, "c": 6.328, "beta": 91.76}, "sites": [["K", "8j", 0.1395, 0.3274, 0.7476], ["Mg", "2a", 0, 0, 0], ["Zn", "2c", 0, 0, 0.5], ["Sn", "4i", 0.2564, 0, 0.7406]]}}, "notes_on_the_results": {"notes": ["With a gap as narrow as this crystal's, r²SCAN can put the wrong valley lowest, as it does in Ge.", "No moments survive from a start with parallel spins.", "The band gap is indirect, from the zone-boundary point k = (0, 1, 0) to a point near k = (0.08, 0, −0.02). The least direct gap lies at a point near k = (0.17, 1, −0.01). Here k is in the reciprocal axes of the conventional cell.", "In r²SCAN, a gap as narrow as this crystal's is often half the real one, or less."]}, "run_times": {"relaxation_and_ground_state": ["The learned potential PET-MAD, first guess at the structure, which DFT may not use (8 atoms): 15 s on 4 vCPUs (AMD EPYC).", "r²SCAN single point, 3 runs (8 atoms): from 10 s (36 k-points) to 27 s (192 k-points) on 4 vCPUs, summing to 50 s.", "r²SCAN relaxation, 2 runs (8 atoms): 6 s (75 k-points, 5 steps) and 18 s (144 k-points, 4 steps) on 16 vCPUs.", "r²SCAN single point with band energies (8 atoms, 80 k-points, bands at 149 k-points): 14 s on 16 vCPUs (Intel Xeon).", "r²SCAN single point with band energies, 2 runs (8 atoms, 80 k-points): 14 s (bands at 10 k-points) and 19 s (bands at 28 k-points) on 4 vCPUs (Intel Xeon).", "r²SCAN+SOC single point with band energies (8 atoms, 36 k-points, bands at 14 k-points): 15 s on 16 vCPUs (Intel Xeon).", "Together these used 21 vCPU-minutes."]}}